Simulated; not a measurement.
{"formula": "GdCr3(BO3)4", "space_group": "R32", "property": "magnetic ground state among collinear orders", "method": {"name": "r²SCAN+U (U = 1 eV on Cr)", "program": "dft", "known_error": "On oxides and halides with a U in our tests, it told rightly whether a magnet has a net moment or is an antiferromagnet in 158 of 184, missed measured ordered moments by 0.3 μB on average, and gave an order to 10 of 11 that really have none. Its competing phases and elements may have used one too. Put on one zero, their energies agreed within 0.13 meV per atom in nine of ten, but about one magnetic run in fifty ended in another state."}, "notes": ["The moments are spins alone, and a site's is that within a sphere whose radius is about 0.4 of its atom's shortest bond.", "In our tests on oxides, the gap in r²SCAN with a U missed measured ones by 0.5 eV on average, and was about as often too wide as too narrow."], "caution": "Some of these results are doubtful; see the notes after them.", "values": {"magnetic_order": "ferromagnetic", "kind_of_order_is_decided_in_this_method": true, "net_moment_μB_per_formula_unit": 16.0, "magnetisation_T": 0.95, "site_moments_μB": {"Gd": 6.9, "Cr": 2.44}, "list_of_orders": [{"order": "parallel spins", "energy_meV_per_magnetic_atom": 0}, {"order": "spins opposed in 2/3 of the Cr–Cr pairs at 3.10 Å and 1/3 of the Cr–Gd pairs at 3.75 Å", "energy_meV_per_magnetic_atom": 2.1}, {"order": "spins opposed in 1/3 of the Cr–Cr pairs at 3.10 Å and 1/3 of the Cr–Gd pairs at 3.75 Å", "energy_meV_per_magnetic_atom": 2.3}, {"order": "Cr opposed to Gd (spins opposed in none of the Cr–Cr pairs at 3.10 Å and all of the Cr–Gd pairs at 3.75 Å)", "energy_meV_per_magnetic_atom": 2.3}, {"order": "spins opposed in all of the Cr–Cr pairs at 3.10 Å and none of the Cr–Gd pairs at 3.75 Å", "energy_meV_per_magnetic_atom": 3.0}]}, "structure": {"cell": {"a": 9.497, "c": 7.505}, "sites": [["Gd", "3a", 0, 0, 0], ["Cr", "9d", 0.4448, 0, 0], ["B", "3b", 0, 0, 0.5], ["B", "9e", 0.5567, 0, 0.5], ["O", "9e", 0.145, 0, 0.5], ["O", "9e", 0.4112, 0, 0.5], ["O", "18f", 0.0289, 0.8139, 0.1832]], "relaxed_in": "r²SCAN+U (U = 1 eV on Cr)", "starting_structure": "a calculated one from the Materials Project"}, "measured": ["The measured magnetic order of its Cr atoms is antiferromagnetic, at 4.2 K, by antiferromagnetic resonance, on a single crystal (Bludov et al., arXiv:2005.13045, 2020).", "A real order can be non-collinear, or repeat over a longer distance than any of the few arrangements that are calculated."], "ground_state": {"method": "r²SCAN+U", "program": "dft", "energy_above_hull_meV_per_atom": 9}, "notes_on_the_results": {"notes": ["By their coarse meshes of k-points, the list's energies can be several meV off.", "This is the lowest state found from 11 collinear starts. The list's distances and energies, per Gd or Cr atom, are from rougher runs with fewer k-points, on the structure relaxed from parallel spins. With the full k-points, and relaxed only where that promised a gain, the best other state lies 2.1 meV per Gd or Cr atom higher. The list leaves out further states, from +2.3 up."]}}